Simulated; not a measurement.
{"formula": "YFeO3", "space_group": "P6_3/mmc", "property": "relaxed structure and formation energy", "method": {"name": "r²SCAN+U (U = 2.5 eV on Fe)", "program": "dft", "known_error": "On oxides and halides with a U in our tests, it missed measured formation enthalpies by 0.03 eV per atom and volumes by 1% on average. Its competing phases and elements may have used any of our builds. Put on one zero, their energies agreed within 0.13 meV per atom in nine of ten, but about one magnetic run in fifty ended in another state."}, "notes": ["A learned potential took the relaxation's first steps, and DFT finished it. No distortion of lower symmetry was looked for, except any that an order of spins or orbitals brings, so the crystal may be unstable against one.", "The hull is built from a list of measured and predicted phases of these elements, in the same method. Most of those were relaxed by a learned potential and then loosely by DFT, which in a few left the potential's cell as it was.", "The energies of the metals with a U, and of O₂, F₂ and Cl₂, each have a shift that is fitted to measured formation enthalpies.", "A label such as O1 counts that element's sites, in the structure's order.", "The formation energy is relative to hcp Y (ferromagnetic in r²SCAN, unlike the real metal; the moments lower that metal by about 40 meV per Y atom), Fe's fitted energy and O₂'s fitted energy.", "The relaxed crystal is itself among the listed phases, one from the Materials Project.", "Its gap is called direct or indirect in the zone of the magnetic cell, which is twice as large as the crystal's primitive cell and folds its bands.", "In our tests on oxides, the gap in r²SCAN with a U missed measured ones by 0.5 eV on average, and was about as often too wide as too narrow.", "r²SCAN+U can choose the wrong magnetic order, or give one to a crystal that really has none."], "caution": "Some of these results are doubtful; see the notes after them.", "values": {"formation_energy_eV_per_atom": -2.828, "energy_above_hull_meV_per_atom": 43, "band_gap_eV": 2.04, "gap_is_direct": true, "least_direct_gap_eV": 2.04, "density_g_per_cm3": 5.07, "volume_Å3_per_atom": 12.62, "magnetic_order": "antiferromagnetic", "kind_of_order_is_decided_in_this_method": true, "net_moment_μB_per_formula_unit": 0.0, "dimensions_of_bonding": 3, "is_polar": false, "nearest_neighbours_Å": {"Fe–O": 1.93, "Y–O": 2.27}, "neighbours": {"Y": "8 O (6 at 2.27 and 2 at 2.93 Å)", "Fe": "5 O (2 at 1.93 and 3 at 2.04 Å) [FeO₅ trigonal bipyramid]", "O1": "3 Fe at 2.04 Å and 2 Y at 2.93 Å", "O2": "1 Fe at 1.93 Å and 3 Y at 2.27 Å"}, "shortest_distances_of_other_pairs_Å": {"Y–Y": 3.53, "Fe–Fe": 3.53, "Y–Fe": 3.57}, "lowest_mixture_of_other_formulas": [{"formula": "Y3Fe5O12", "space_group": "Ia-3d", "share_of_atoms": 0.8, "formation_energy_eV_per_atom": -2.583, "structure_is_from": "the Materials Project"}, {"formula": "Y2O3", "space_group": "Ia-3", "share_of_atoms": 0.2, "formation_energy_eV_per_atom": -3.96, "structure_is_from": "the Materials Project"}], "energy_above_that_mixture_meV_per_atom": 30}, "measured": ["Measured on YFeO3 (Pnma): band gap 2.6 eV (n-type electrode).", "Measured on YFeO3 (Pnma): band gap 2.6 eV (n-type).", "Measured on YFeO3 (Pnma): band gap 2.6 eV.", "Measured on YFeO3 (Pnma): band gap 2.58 eV.", "Measured on YFeO3 (perovskite, Pnma): density 5.667 g/cm³ (from unit-cell volume).", "Measured on YFeO3 (Pnma): volume 11.19 Å³/atom (diffraction)."], "structure": {"cell": {"a": 3.526, "c": 11.719}, "sites": [["Y", "2a", 0, 0, 0], ["Fe", "2c", "1/3", "2/3", 0.25], ["O", "2b", 0, 0, 0.25], ["O", "4f", "1/3", "2/3", 0.0856]], "relaxed_in": "r²SCAN+U (U = 2.5 eV on Fe)", "before_relaxation": {"source": "a calculated one from the Materials Cloud three-dimensional crystals database, as copied in the data set Massive Atomic Diversity", "space_group": "P6_3/mmc", "cell": {"a": 3.574, "c": 11.019}, "sites": [["Y", "2a", 0, 0, 0], ["Fe", "2c", "1/3", "2/3", 0.25], ["O", "2b", 0, 0, 0.25], ["O", "4f", "1/3", "2/3", 0.0833]]}}, "notes_on_the_results": {"notes": ["Through its 8 O, Y shares edges with 6 Y and 6 Fe, and corners with 2 Y. Through its 5 O, Fe shares edges with 6 Y, and corners with 6 Fe (Fe–O–Fe 120°).", "The crystal lies 43 meV per atom above another structure of this formula, a measured one (COD 2101386) in space group Pnma. That structure has a formation energy of −2.871 eV per atom and 11.3 Å³ per atom, and is listed with 20 atoms in its primitive cell. On its own mesh of k-points, that structure's gap is 2.8 eV in r²SCAN+U (a full calculation may find another magnetic order, and a gap that differs by about 1 eV).", "A non-collinear magnetic order, of which none was calculated, is likely to be lower.", "In its magnetic order, a distortion shifts atoms by up to 0.03 Å, which is averaged out in the structure that is given. Before that averaging, Fe has 5 O (2 at 1.93, 1 at 1.99 and 2 at 2.06 Å).", "Occupations of the d shells' natural orbitals, out of 1 for each spin, with U = 2.5 eV on Fe: Fe, majority 1.00 × 2, 0.99 × 2, 0.98 and minority 0.29, 0.17, 0.16, 0.11, 0.10."]}, "run_times": {"relaxation_and_ground_state": ["r²SCAN+U single point, 11 runs (spin-polarised): from 6 s (10 atoms, 96 k-points, light settings) to 17 s (20 atoms, 48 k-points, light settings) on 4 vCPUs (AMD EPYC), summing to 2.2 min.", "r²SCAN+U single point, 3 runs (spin-polarised): from 15 s (20 atoms, 162 k-points) to 17 s (40 atoms, 24 k-points, light settings) on 16 vCPUs (AMD EPYC), summing to 49 s.", "r²SCAN+U relaxation (10 atoms, 98 k-points, spin-polarised, 6 steps): 11 s on 4 vCPUs (AMD EPYC).", "r²SCAN+U relaxation (20 atoms, 32 k-points, spin-polarised, 6 steps): 16 s on 16 vCPUs (AMD EPYC).", "r²SCAN+U single point (10 atoms, 98 k-points, light settings): 5 s on 4 vCPUs (AMD EPYC).", "r²SCAN+U single point with band energies, 3 runs (20 atoms, 162 k-points, spin-polarised): from 14 s (bands at 39 k-points) to 31 s (bands at 79 k-points) on 16 vCPUs, summing to 62 s.", "Together these used 44 vCPU-minutes."]}}